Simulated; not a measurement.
{"formula": "HfMn4Ni15", "space_group": "P4/mmm", "property": "plasma frequency and Fermi velocity", "method": {"name": "r²SCAN", "program": "The DFT code and BoltzTraP2 26.3.1", "known_error": "In our tests on 28 metals, its plasma frequencies missed the measured ones by 13% in the median and were mostly too high, most of all in the magnets Fe and FeSn, at 1.7 and 2.6 times the measured."}, "notes": ["BoltzTraP2 interpolated the bands from 10952 irreducible k-points. The sums over the Fermi surface are at 300 K, without spin–orbit coupling. The plasma frequency is Drude's, unscreened. All electrons are taken to have one mean free path λ, which isn't calculated. Correlations that make electrons heavier are left out.", "These are the figures of the magnetic order that is given, and can change much with that order.", "The remaining notes are on the crystal's structure and ground state.", "r²SCAN can give a metal moments that are too large, or that the real one lacks, and can choose the wrong order."], "caution": "The crystal's structure or ground state is in some doubt; see the notes after the results.", "structure": {"cell": {"a": 3.59, "c": 17.815}, "sites": [["Hf", "1a", 0, 0, 0], ["Mn", "2g", 0, 0, 0.2062], ["Mn", "2g", 0, 0, 0.4019], ["Ni", "1c", 0.5, 0.5, 0], ["Ni", "2e", 0, 0.5, 0.5], ["Ni", "2h", 0.5, 0.5, 0.2044], ["Ni", "2h", 0.5, 0.5, 0.4017], ["Ni", "4i", 0, 0.5, 0.1068], ["Ni", "4i", 0, 0.5, 0.3036]], "relaxed_in": "r²SCAN", "starting_structure": "a calculated one from the Alexandria database"}, "values": {"plasma_frequency_eV": 3.74, "rms_fermi_velocity_1e5_m_per_s": 3.94, "resistivity_times_mean_free_path_1e-16_ohm_m2": 16.3, "lowest_plasma_frequency_eV": 3.01, "highest_plasma_frequency_eV": 4.06, "resistivity_times_mean_free_path_along_best_axis_1e-16_ohm_m2": 13.8, "resistivity_times_mean_free_path_along_worst_axis_1e-16_ohm_m2": 25.9, "spin_polarisation_of_current_percent": 29}, "ground_state": {"method": "r²SCAN", "program": "dft", "energy_above_hull_meV_per_atom": 19, "magnetic_order": "ferromagnetic", "kind_of_order_is_decided_in_this_method": false}, "notes_on_the_results": {"notes": ["The plasma frequency is 4.06 eV in the ab plane and 3.01 along c, with a root mean square of 3.74.", "The resistivity times λ is 13.8 × 10⁻¹⁶ Ω m² in the ab plane and 25.9 along c, with a harmonic mean of 16.3.", "The mean plasma frequency is 3.00 eV for the majority spin and 2.23 eV for the minority spin, which add in squares. In these sums the two spins have 0.13 and 0.27 states per eV and atom, with root-mean-square velocities of 5.54 and 2.86 × 10⁵ m/s. With one relaxation time, the current's spin polarisation is 29%, in favour of the majority spin.", "The remaining notes are on the crystal's structure and ground state.", "The magnetic order is undecided, since the lowest states are too close to rank with confidence."]}, "run_times": {"this_property": ["r²SCAN single point with band energies, 100 runs (20 atoms, 968 k-points, spin-polarised): from 42 s (bands at 45 k-points) to 3.9 min (bands at 207 k-points) on 16 vCPUs, summing to 3.1 h.", "BoltzTraP2, band interpolation and Boltzmann transport, 5 runs (20 atoms): from 10 s (30 bands, 45 irreducible k-points) to 32 s (32 bands, 1,512 irreducible k-points) on 4 vCPUs (Intel Xeon), summing to 83 s.", "BoltzTraP2, band interpolation and Boltzmann transport, 2 runs (20 atoms, 32 bands): 1.7 min (4,023 irreducible k-points) and 12 min (10,952 irreducible k-points) on 32 vCPUs.", "Together these used 57 vCPU-hours."]}}